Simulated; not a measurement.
{"formula": "Zr2OsPdSb2", "space_group": "I-42d", "property": "Bader charges", "method": {"name": "r²SCAN, with Bader's analysis of the density", "program": "our DFT code", "known_error": "In our tests on over 100 crystals, our DFT code's and VASP's mean charges of an element differed by 0.01 e in the median, and by about 0.3 e at most, in perchlorates, where our DFT code's match a calculation with all the electrons."}, "notes": ["A Bader charge is not an oxidation state: in a salt it's usually smaller, and in an alloy it also counts how the atoms share the space.", "Our own script averages the atoms' charges, and gives any maximum of the density on a bond between two like atoms of a non-metal or metalloid to those atoms.", "The values leave out spin–orbit coupling."], "caution": "The crystal's structure or ground state is in some doubt; see the notes after the results.", "values": {"mean_charges_e": {"Zr": 1.63, "Os": -1.55, "Pd": -1.2, "Sb": -0.26}, "mean_basin_volumes_Å3": {"Zr": 15.0, "Os": 24.6, "Pd": 21.9, "Sb": 25.7}}, "structure": {"cell": {"a": 6.352, "c": 12.684}, "sites": [["Zr", "8d", 0.2471, 0.25, 0.125], ["Os", "4a", 0, 0, 0], ["Pd", "4b", 0, 0, 0.5], ["Sb", "8d", 0.7566, 0.25, 0.125]], "relaxed_in": "r²SCAN", "starting_structure": "a calculated one from the Open Quantum Materials Database"}, "ground_state": {"method": "r²SCAN", "program": "our DFT code", "energy_above_hull_meV_per_atom": 0, "magnetic_order": "none"}, "notes_on_the_results": {"notes": ["The remaining notes are on the crystal's structure and ground state.", "Without spin–orbit coupling, a narrow gap in r²SCAN of a compound of Sb, Te, Hg or Tl can be too wide as well as too narrow."]}, "run_times": {"this_property": ["Our DFT code, r²SCAN single point with Bader charges (12 atoms, 147 k-points): 28 s on 4 vCPUs (Intel Xeon)."]}}